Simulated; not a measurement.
{"formula": "K4N2Br3", "space_group": "C2/c", "property": "effective masses", "method": {"name": "r²SCAN+rVV10 without spin–orbit coupling or phonons, as the bare bands' conductivity masses, averaged over each edge's carriers at 300 K", "program": "The DFT code and BoltzTraP2 26.3.1"}, "notes": ["A carrier's mass is the harmonic mean over directions.", "The distance to the next band is the least at one k-point, among the states within 0.1 eV of the edge.", "A density-of-states mass is that of one band with both spins which would hold as many carriers.", "The moments are held in their order, which a real crystal may have lost at 300 K. Another order, even of nearly the same energy, can halve or double a heavy mass.", "Values are capped at 50 mₑ. A heavier mass is only rough, and the interpolation's noise can make it far too light.", "Coordinates of k are in the reciprocal axes of the conventional cell.", "The remaining notes are on the crystal's structure and ground state.", "r²SCAN+rVV10 can choose the wrong magnetic order, or give one to a crystal that really has none."], "caution": "Some of these results are doubtful; see the notes after them.", "values": {"electron_mass_mₑ": 42, "electron_masses_by_direction_mₑ": {"at 18° from a": 20, "at 18° from the normal to the ab plane": "over 50", "along b": "over 50"}, "electron_density_of_states_mass_mₑ": 12, "effective_density_of_conduction_states_at_300_K_per_cm3": 1e+21, "conduction_bottom_at": "zone-boundary point k = (0.5, 0.5, −0.5)", "distance_to_the_next_conduction_band_of_its_spin_eV": 0.0, "distance_to_the_conduction_bottom_of_the_other_spin_eV": 0.28, "hole_mass_mₑ": "over 50", "hole_masses_by_direction_mₑ": {"at 7° from a": 42, "along b": "over 50", "at 7° from the normal to the ab plane": "over 50"}, "hole_density_of_states_mass_mₑ": 10, "effective_density_of_valence_states_at_300_K_per_cm3": 8.2e+20, "valence_top_at": "Γ", "distance_to_the_next_valence_band_of_its_spin_eV": 0.0, "distance_to_the_valence_top_of_the_other_spin_eV": "over 3"}, "structure": {"cell": {"a": 15.352, "b": 8.781, "c": 8.165, "beta": 92.59}, "sites": [["K", "8f", 0.0506, 0.226, 0.0116], ["K", "8f", 0.2193, 0.4268, 0.303], ["N", "8f", 0.2243, 0.2908, 0.968], ["Br", "4e", 0, 0.5114, 0.25], ["Br", "8f", 0.1321, 0.1023, 0.3876]], "relaxed_in": "r²SCAN+rVV10", "starting_structure": "a calculated one from the Alexandria database"}, "ground_state": {"method": "r²SCAN+rVV10", "program": "dft", "energy_above_hull_meV_per_atom": 63, "magnetic_order": "ferromagnetic", "kind_of_order_is_decided_in_this_method": false}, "notes_on_the_results": {"notes": ["Electrons, whose edge lies at the zone-boundary point k = (0.5, 0.5, −0.5): 20.1 mₑ at 18° from a, 77 at 18° from the normal to the ab plane and 110 along b, with a harmonic mean of 41.9. Their density-of-states mass, that of one band with both spins which would hold as many carriers as all their valleys do, is 11.7 mₑ. At the edge's own wavevector, the next band of its spin lies 0.06 eV higher. Among the states within 0.1 eV of the edge, that vertical distance falls to zero. The other spin's edge lies about 0.28 eV higher.", "Holes, whose edge lies at Γ: 42.0 mₑ at 7° from a, 59 along b and 76 at 7° from the normal to the ab plane, with a harmonic mean of 56. Their density-of-states mass, that of one band with both spins which would hold as many carriers as all their valleys do, is 10.2 mₑ. At the edge's own wavevector, the next band of its spin lies 0.06 eV lower. Among the states within 0.1 eV of the edge, that vertical distance falls to zero. The other spin's edge lies about 3.49 eV lower.", "HSE06 puts the conduction bottom at Γ, so the electrons' masses may differ from these.", "The gap of these bands, 0.85 eV, is well under HSE06's, 2.00, so their edges may be other states than the real ones, or have other shapes.", "The remaining notes are on the crystal's structure and ground state.", "The magnetic order is undecided, since the lowest states are too close to rank with confidence.", "Where a spin is spread over several atoms, as here, the gap in r²SCAN+rVV10 was typically about half of HSE06's in our tests."], "on_the_method": {"known_error": "We have no test on magnets or on bands as narrow as its electrons' and holes', whose masses depend strongly on the functional, and whose real carriers often hop as small polarons."}}, "run_times": {"this_property": ["r²SCAN+rVV10 single point with band energies, 4 runs (18 atoms, 84 k-points, spin-polarised): from 13 s (bands at 32 k-points) to 73 s (bands at 320 k-points) on 16 vCPUs, summing to 2.6 min.", "BoltzTraP2, band interpolation and Boltzmann transport (18 atoms, 8 bands, 100 irreducible k-points): 4 s on 4 vCPUs (AMD EPYC).", "Together these used 42 vCPU-minutes."]}}